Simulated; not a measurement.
{"formula": "GaAl3Sb4", "space_group": "P-43m", "property": "effective masses", "method": {"name": "r²SCAN+rVV10 without spin–orbit coupling or phonons, as the bare bands' conductivity masses, averaged over each edge's carriers at 300 K", "program": "The DFT code and BoltzTraP2 26.3.1", "known_error": "In our tests against HSE06 with spin–orbit coupling, r²SCAN's mean masses were 8% off for the electrons of 12 semiconductors and 13% off for the holes of nine, which were mostly too light."}, "notes": ["The distance to the next band is the least at one k-point, among the states within 0.1 eV of the edge.", "Spin–orbit coupling on its heavy atoms can change the masses markedly.", "Spin–orbit coupling splits a degenerate valence top, and in our tests on nine cubic crystals made the holes' density-of-states mass 1.8 times lighter.", "The remaining notes are on the crystal's structure and ground state.", "Without spin–orbit coupling, a narrow gap in r²SCAN+rVV10 of a compound of Sb, Te, Hg or Tl can be too wide as well as too narrow.", "With spin–orbit coupling a gap in r²SCAN+rVV10 is usually too narrow, so it needn't be nearer the real one than the gap without."], "values": {"electron_mass_mₑ": 0.14, "electron_density_of_states_mass_mₑ": 0.13, "effective_density_of_conduction_states_at_300_K_per_cm3": 1.2e+18, "conduction_bottom_at": "R", "distance_to_the_next_conduction_band_eV": 0.87, "hole_mass_mₑ": 0.35, "hole_density_of_states_mass_mₑ": 1.3, "effective_density_of_valence_states_at_300_K_per_cm3": 3.6e+19, "valence_top_at": "Γ", "distance_to_the_next_valence_band_eV": 0.0}, "structure": {"cell": {"a": 6.146}, "sites": [["Ga", "1a", 0, 0, 0], ["Al", "3c", 0, 0.5, 0.5], ["Sb", "4e", 0.2494, 0.2494, 0.2494]], "relaxed_in": "r²SCAN+rVV10", "starting_structure": "an ordered model of a disordered alloy, made by putting other elements into a structure from the Materials Project or the Crystallography Open Database and relaxing it with the learned potential PET-OMat"}, "ground_state": {"method": "r²SCAN+rVV10", "program": "dft", "energy_above_hull_meV_per_atom": 2, "magnetic_order": "none"}, "notes_on_the_results": {"notes": ["Three bands meet at the valence top."]}, "run_times": {"this_property": ["r²SCAN+rVV10 single point with band energies, 2 runs (8 atoms, 5×5×5 k-mesh): 6 s (bands at 1 k-point) and 11 s (bands at 19 k-points) on 4 vCPUs (AMD EPYC).", "r²SCAN+rVV10 single point with band energies, 5 runs (8 atoms, 5×5×5 k-mesh): from 6 s (bands at 84 k-points) to 14 s (bands at 320 k-points) on 16 vCPUs (AMD EPYC), summing to 53 s.", "BoltzTraP2, band interpolation and Boltzmann transport (8 atoms, 4 bands, 463 irreducible k-points): 8 s on 4 vCPUs (Intel Xeon).", "Together these used 16 vCPU-minutes."]}}